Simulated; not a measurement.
{"formula": "Cs2PoF6", "space_group": "P-3m1", "property": "refractive index and optical absorption", "method": {"name": "r²SCAN by independent particles, moved to HSE06's gap, without excitons, local fields, phonons or spin–orbit coupling", "program": "dft", "known_error": "In our tests on 54 crystals with direct gaps over 1.2 eV, it missed the refractive index measured below the gap by 3% on average, while Abbe numbers were about a quarter too high, and absorption near the edge was often only half the measured."}, "notes": ["If p, d or f levels of Po form a band edge, spin–orbit coupling mixes them, which can brighten a weak or forbidden transition, though not one that parity forbids, and can shrink the spread between polarisations.", "The onsets share the error of HSE06's gap. We have no test against measurement on compounds of Po or At, and in our tests on 56 of Tl, Pb or Bi, HSE06 without spin–orbit coupling missed the measured gap by 0.5 eV on average, and was usually too wide.", "The remaining notes are on the crystal's structure and ground state.", "Nearly all the compounds of Po from which the hull is built are copies of like elements' compounds, so a missing competing phase is likelier than usual.", "Without spin–orbit coupling, the gap in r²SCAN of a compound of Pb, Bi or Po can be far wider than the real one, as it is in PbTe and Bi₂Te₃.", "With spin–orbit coupling a gap in r²SCAN is usually too narrow, so it needn't be nearer the real one than the gap without."], "caution": "Some of these results are doubtful; see the notes after them.", "structure": {"cell": {"a": 6.562, "c": 4.989}, "sites": [["Cs", "2d", "1/3", "2/3", 0.2981], ["Po", "1a", 0, 0, 0], ["F", "6i", 0.1596, 0.8404, 0.7694]], "relaxed_in": "r²SCAN", "starting_structure": "a guess, made by putting other elements into another crystal's structure, with its cell estimated from like compounds, by learned potentials and a fit to DFT's volumes"}, "values": {"refractive_index_at_long_wavelengths": 1.6, "electronic_permittivity": 2.58, "refractive_index_at_589_nm": 1.62, "refractive_index_at_589_nm_by_polarisation": {"across c": 1.63, "along c": 1.61}, "birefringence_at_long_wavelengths": 0.022, "birefringence_at_589_nm": 0.021, "abbe_number": 46, "onset_of_direct_absorption_at_1_per_μm_eV": 6.09, "onset_above_band_gap_eV": 0.07, "onset_of_direct_absorption_at_10_per_μm_eV": 6.17, "direct_absorption_at_589_nm_per_μm": 0, "efficiency_of_an_ideal_solar_cell_0.5_μm_thick_by_direct_absorption_percent": 0.0}, "ground_state": {"method": "r²SCAN", "program": "dft", "energy_above_hull_meV_per_atom": 0, "magnetic_order": "none"}, "notes_on_the_results": {"notes": ["Every transition is moved up by 0.91 eV, which makes the least direct gap 6.09 eV, as in HSE06. The band gap in HSE06 is 6.02 eV, and without phonons nothing is absorbed between the two.", "The transition across r²SCAN's least direct gap, at A, is weak: its Kane energy 2|p|²/m is 0.92 eV, as a mean over polarisations (0.00 across c and 2.8 along c). The first transition at that point whose mean Kane energy is 1 eV or more lies 0.85 eV higher. But absorption is strong just above that gap, so the transition across the least direct gap doesn't describe the edge.", "Some polarisation reaches 1 per μm at 6.09 eV, and at 6.62 eV all of them do, a spread of 0.53 eV. By axis, it is first reached at 6.62 eV across c and 6.09 eV along c.", "Up to 13 eV, the mean ε₂, smoothed by 0.1 eV, has 6 peaks, of which the lowest in energy and the most prominent are 1.6 at 6.4 eV, 4.9 at 7.2 eV, 4.1 at 8.9 eV and 4.3 at 9.7 eV.", "Spin–orbit coupling, which is left out, narrows the least direct gap by 1.16 eV, and may move the onsets by as much."]}, "run_times": {"this_property": ["HSE06 single point with band energies (9 atoms, 36 k-points, bands at 3 k-points): 30 s on 16 vCPUs (Intel Xeon).", "r²SCAN single point with independent-particle optics, 2 runs (9 atoms, 150 k-points): 17 s (1 k-point for the optics, 22 empty bands) and 6.8 min (36 empty bands, k·p interpolation between the k-points) on 4 vCPUs (Intel Xeon).", "Together these used 36 vCPU-minutes."]}}